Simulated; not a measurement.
{"formula": "CeAuN", "space_group": "P4/nmm", "property": "Bader charges", "method": {"name": "r²SCAN, with Bader's analysis of the density", "program": "our DFT code", "known_error": "In our tests on over 100 crystals, our DFT code's and VASP's mean charges of an element differed by 0.01 e in the median, and by about 0.3 e at most, in perchlorates, where our DFT code's match a calculation with all the electrons."}, "notes": ["A Bader charge is not an oxidation state: in a salt it's usually smaller, and in an alloy it also counts how the atoms share the space.", "Our own script averages the atoms' charges, and gives any maximum of the density on a bond between two like atoms of a non-metal or metalloid to those atoms.", "The values leave out spin–orbit coupling."], "caution": "The crystal's structure or ground state is in some doubt; see the notes after the results.", "structure": {"origin_choice": 2, "cell": {"a": 3.949, "c": 7.293}, "sites": [["Ce", "2c", 0.25, 0.25, 0.1534], ["Au", "2c", 0.25, 0.25, 0.5812], ["N", "2a", 0.75, 0.25, 0]], "relaxed_in": "r²SCAN", "starting_structure": "a calculated one, made by putting other elements into a structure from the Materials Project or the Crystallography Open Database and relaxing it with the learned potential PET-OMat"}, "values": {"mean_charges_e": {"Ce": 1.97, "Au": -0.56, "N": -1.42}, "mean_basin_volumes_Å3": {"Ce": 17.4, "Au": 26.6, "N": 12.8}}, "ground_state": {"method": "r²SCAN", "program": "our DFT code", "energy_above_hull_meV_per_atom": 4, "magnetic_order": "none"}, "notes_on_the_results": {"notes": ["The remaining notes are on the crystal's structure and ground state.", "In r²SCAN, a gap as narrow as this crystal's is often half the real one, or less."]}, "run_times": {"this_property": ["Our DFT code, r²SCAN single point with Bader charges (6 atoms, 384 k-points): 33 s on 4 vCPUs (Intel Xeon)."]}}